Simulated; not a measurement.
{"formula": "Li3SmTe3", "space_group": "R-3", "property": "orbital make-up of the electronic states", "method": {"name": "r²SCAN+rVV10, with Löwdin's projections of the states", "program": "our DFT code", "known_error": "In our tests on 61 crystals, our DFT code and VASP agreed within 0.05 eV on a centre and 1 point on a share nine times in ten, but another choice of orbitals often changes a share by 10 to 60% of itself, and typically moves a centre by 0.1 eV, or by 0.3 for an early metal's d and 0.7 for a metal's p."}, "notes": ["Our DFT code projects the states on free atoms' orbitals, made orthogonal by Löwdin's method, and our own script averages over energy, so counts and shares are approximate.", "A shell's centre is the mean energy of the middle 80% of its filled states, over all its element's atoms, and its marks are the means around their 10% and 90% points. Its count includes its share of the bonds, so a formally empty shell has one too.", "Energies are from the valence-band top, and states are counted down to −17 eV. A shell may have gaps between its marks, so its centre is a mean and needn't be a level. Weight in a distant band can pull a mark far out, and the centre too.", "The shares of the highest filled and the lowest empty state are means over any states that are degenerate with them. Those within 0.3 eV can differ, since a flatter band nearby can outweigh that state.", "The rest of the states lies in shells that aren't named, such as most elements' outer s, or in no orbital, as between the atoms. Most metals' empty p shells aren't projected on, so their neighbours' counts and shares take in part of that weight.", "The d shell of Sm is wide enough to take in part of the neighbours' states, so its weight in the filled states can be too high.", "These states are calculated without spin–orbit coupling, which would split Te 5p.", "The remaining notes are on the crystal's structure and ground state.", "Sm is calculated as trivalent, with its 4f electrons held in the core, so their moment and levels are left out. Its PAW file is pslibrary's, regenerated with an added f projector that was set by agreement with VASP.", "Sm's empty 4f level may really lie below the conduction band, and narrow the gap.", "The gap in r²SCAN+rVV10 is usually too narrow, unless a real 4f level lies inside it.", "With spin–orbit coupling a gap in r²SCAN+rVV10 is usually too narrow, so it needn't be nearer the real one than the gap without.", "The ground state's values with spin–orbit coupling are our DFT code's without it, plus the changes that VASP finds in r²SCAN, since our DFT code can't add it with our PAW files that hold 4f electrons in the core."], "caution": "The crystal's structure or ground state is in some doubt; see the notes after the results.", "structure": {"cell": {"a": 7.886, "c": 21.853}, "sites": [["Li", "18f", 0.0059, 0.317, 0.1221], ["Sm", "6c", 0, 0, 0.3342], ["Te", "18f", 0.0031, 0.3525, 0.9176]], "relaxed_in": "r²SCAN+rVV10", "starting_structure": "a calculated one from the Alexandria database"}, "values": {"filled_shells": {"Sm 5d": {"electrons_per_atom": 1.9, "centre_eV": null, "lower_mark_eV": null, "upper_mark_eV": -1.0}, "Te 5s": {"electrons_per_atom": 1.7, "centre_eV": -10.12, "lower_mark_eV": -10.4, "upper_mark_eV": -9.8}, "Te 5p": {"electrons_per_atom": 5.0, "centre_eV": -1.66, "lower_mark_eV": -2.8, "upper_mark_eV": -0.6}}, "shares_within_0.3_eV_of_the_valence_band_top_percent": {"Te 5p": 96, "Sm 5d": 2, "the rest": 2}, "shares_within_0.3_eV_of_the_conduction_band_bottom_percent": {"Sm 5d": 76, "Te 5p": 10, "Te 5s": 1, "the rest": 14}, "shares_of_the_highest_filled_state_percent": {"Te 5p": 99, "the rest": 1}, "shares_of_the_lowest_empty_state_percent": {"Sm 5d": 77, "Te 5p": 8, "Te 5s": 1, "the rest": 14}}, "ground_state": {"method": "r²SCAN+rVV10", "program": "our DFT code", "energy_above_hull_meV_per_atom": 27, "magnetic_order_without_4f_moments": "none"}, "notes_on_the_results": {"notes": ["Part of Sm 5d lies far down, among the s bands, which pull its lower mark down to −8.1 eV, and can pull its centre too, which comes out at −2.39 eV, so neither is given as a value.", "The remaining notes are on the crystal's structure and ground state.", "The ground state's band edges weren't searched for again with spin–orbit coupling, so its gap with that may be too wide."]}, "run_times": {"this_property": ["Our DFT code, r²SCAN+rVV10 single point with density of states (14 atoms, 4×4×4 k-mesh, 9×9×9 k-mesh for the density of states): 50 s on 16 vCPUs (Intel Xeon)."]}}